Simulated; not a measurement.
{"formula": "Co3NiAl4", "space_group": "P4/mmm", "property": "plasma frequency and Fermi velocity", "method": {"name": "r²SCAN", "program": "The DFT code and BoltzTraP2 26.3.1", "known_error": "In our tests on 28 metals, its plasma frequencies missed the measured ones by 13% in the median and were mostly too high, most of all in the magnets Fe and FeSn, at 1.7 and 2.6 times the measured."}, "notes": ["BoltzTraP2 interpolated the bands from 9537 irreducible k-points. The sums over the Fermi surface are at 300 K, without spin–orbit coupling, averaged over magnetic domains. The plasma frequency is Drude's, unscreened. All electrons are taken to have one mean free path λ, which isn't calculated. Correlations that make electrons heavier are left out.", "These are the figures of the magnetic order that is given, and can change much with that order.", "The remaining notes are on the crystal's structure and ground state.", "r²SCAN puts the magnetic metals Cr, Fe and Co too low in energy beside many of their compounds, so one that has been made can seem unstable, most of all where that element is among its competing phases.", "r²SCAN can give a metal moments that are too large, or that the real one lacks, and can choose the wrong order."], "caution": "The crystal's structure or ground state is in some doubt; see the notes after the results.", "structure": {"cell": {"a": 2.846, "c": 11.359}, "sites": [["Co", "1a", 0, 0, 0], ["Co", "2g", 0, 0, 0.2507], ["Ni", "1b", 0, 0, 0.5], ["Al", "2h", 0.5, 0.5, 0.1243], ["Al", "2h", 0.5, 0.5, 0.3725]], "relaxed_in": "r²SCAN", "starting_structure": "a calculated one from the Alexandria database"}, "values": {"plasma_frequency_eV": 4.09, "rms_fermi_velocity_1e5_m_per_s": 5.07, "resistivity_times_mean_free_path_1e-16_ohm_m2": 16.2, "lowest_plasma_frequency_eV": 3.96, "highest_plasma_frequency_eV": 4.15, "resistivity_times_mean_free_path_along_best_axis_1e-16_ohm_m2": 15.6, "resistivity_times_mean_free_path_along_worst_axis_1e-16_ohm_m2": 17.4}, "ground_state": {"method": "r²SCAN", "program": "dft", "energy_above_hull_meV_per_atom": 5, "magnetic_order": "antiferromagnetic"}, "notes_on_the_results": {"notes": ["The plasma frequency is 4.15 eV in the ab plane and 3.96 along c, with a root mean square of 4.09. On their own k-mesh, these sums have 0.29 states per eV and atom at the Fermi level.", "The resistivity times λ is 15.6 × 10⁻¹⁶ Ω m² in the ab plane and 17.4 along c, with a harmonic mean of 16.2.", "The remaining notes are on the crystal's structure and ground state.", "In its magnetic order, a distortion strains the crystal by up to 1.2%, which is averaged out in the structure that is given."]}, "run_times": {"this_property": ["r²SCAN single point with band energies, 41 runs (16 atoms, 504 k-points, spin-polarised): from 20 s (bands at 84 k-points) to 50 s (bands at 320 k-points) on 16 vCPUs (AMD EPYC), summing to 23 min.", "BoltzTraP2, band interpolation and Boltzmann transport, 4 runs (16 atoms, 16 bands): from 6 s (84 irreducible k-points) to 14 s (1,341 irreducible k-points) on 4 vCPUs (AMD EPYC), summing to 35 s.", "BoltzTraP2, band interpolation and Boltzmann transport, 2 runs (16 atoms, 16 bands): 56 s (3,586 irreducible k-points) and 5.1 min (9,537 irreducible k-points) on 32 vCPUs (AMD EPYC).", "Together these used 9.5 vCPU-hours."]}}